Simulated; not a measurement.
{"material": "anatase TiO₂ with 1 Y for Ti and 1 F for O in 8 formula units, in the lowest arrangement found, stress-free", "wanted": "its permittivity, soft modes and gap, as a capacitor's dielectric", "series": ["anatase TiO₂ with 1 M for Ti and 1 F for O in 8 formula units, in the lowest arrangement found, stress-free: M changes", "anatase TiO₂ with 1 Y for Ti in 8 formula units, made neutral, in the lowest arrangement found, stress-free: what makes it neutral changes", "anatase TiO₂ with n times 1 Y for Ti and 1 F for O, in the lowest arrangement found, stress-free: the share changes"], "method": "Plane-wave PAW DFT in VASP 6.6.1 (a patched build, r10), at 0 K and without spin, in a neutral periodic cell, Ti₇YO₁₅F. It has a cutoff of 600 eV, mostly the GW potentials, a correction for Pulay stress, and 8 k-points, moved a quarter of a step off Γ. The learned potential PET-MAD relaxed all 5 distinct arrangements of the added and missing atoms. It then searched for distortions from 184 shaken starts, and PBEsol relaxed its lowest 3 minima and went on from the lowest. The arrangements had two searches, of which the second and longer favoured symmetric ones, and replaced the first only if PBEsol put it 3 meV per formula unit lower. Each functional relaxed the atoms and the lattice itself, and went on downhill wherever a vibration at Γ was unstable, alone or with a strain, whose stiffness was taken from the learned potential. So only distortions with this cell's period were tried. Force constants are by central differences: along all 69 directions in PBEsol, and along the soft and polar ones (16 in r²SCAN+rVV10 and 20 in the LDA) in the others, with PBEsol's between the rest. Optical permittivities and Born charges are by perturbation theory, which VASP doesn't have for meta-GGAs. So each permittivity that is labelled r²SCAN+rVV10 has that functional's structure and forces, but PBEsol's optical part and Born charges on that structure. For fields of 1 MV/cm, the atoms are relaxed at fixed strain under the field's forces on their zero-field Born charges, with the symmetry that the field leaves. Gaps are on a finer mesh through Γ. A hybrid's is for the r²SCAN+rVV10 structure, as PBEsol's gap there plus the hybrid's change from it on a coarse mesh. The dielectric-dependent hybrid is PBE0 with its share of exact exchange set to 1 over PBEsol's mean optical permittivity there.", "definitions": "Permittivities are relative and at fixed strain, for one domain with classical ions at 0 K, and have no part from moving walls, hopping defects or carriers. a, b and c are the conventional axes of the ideal anatase structure, as this cell deforms them. Where it shears them, values along a, b and c are along the three perpendicular directions that lie nearest to them. A mean is a third of the trace. A numerical range is for every force constant being 0.1 eV/Å² stiffer or softer, and a permittivity is given as over a value where a direction that carries a dipole is too flat to resolve. The permittivity between two fields is the change in electric displacement over the change in field, each applied to the relaxed cell. An axis's soft mode is the lowest transverse vibration that gives at least a tenth of the ions' permittivity along it, or else the one that gives most. Where several give about a tenth, a slight change in the forces can change which that is. A negative frequency is an imaginary one. A polar distortion is one that allows a polarisation which the ions on their ideal sites wouldn't, and may be only a dopant's off-centring. Shifts are from the nearest ideal sites, less the anions' mean shift. Their polarisation has no part from the electrons, and includes that of the atoms that move around a dopant or vacancy, which isn't ferroelectricity. Space groups hold within 0.012 Å, and coordinations are Hoppe's effective ones. A cell's framework is the bonds of the cations on Ti's sites, up to 1.3 times each one's mean length. The cell counts as its phase while it keeps most of the ideal framework's bonds, gains few others, and keeps roughly its shape, so it may be tilted, distorted, or rebuilt around a dopant.", "known_errors": ["Against measurements, where the first method is judged by marks that were set beforehand. In these checks alone, a cell with any polar distortion counts as having a 1/ε of 0, since none of the measured crystals is ferroelectric.", "1/ε of rutile, anatase, SnO₂ and GeO₂ at room temperature, in r²SCAN+rVV10, PBEsol and the LDA: 7 values are off by a mean 27%, 31% and 21%, or with signs −23%, −31% and −19% (mark 20%). That misses.", "1/ε of rutile, titanates and BaZrO₃ under 50 K, in r²SCAN+rVV10, PBEsol and the LDA: 6 values are off by a mean 32%, 49% and 31%, or with signs −27%, −49% and −2.7% (mark 20%). That misses.", "1/ε between undoped oxides or their axes, in r²SCAN+rVV10, PBEsol and the LDA: 20 changes are off by 23%, 24% and 26% of their mean size (mark 50%); the sign is right in 20, 20 and 20 of 20 (mark 80%). That passes. Scored again afterwards, with each polar cell's own permittivity: 20 changes are off by 24%, 26% and 26% of their mean size; the sign is right in 20, 19 and 20 of 20.", "1/ε with doping or alloying, in rutile, perovskites and MgO, where Al in rutile has only a sign, in r²SCAN+rVV10, PBEsol and the LDA: 7 changes are off by 132%, 122% and 136% of their mean size (mark 50%); the sign is right in 8, 5 and 7 of 10 (mark 80%). That misses. Scored again afterwards, with each polar cell's own permittivity: 7 changes are off by 62%, 72% and 63% of their mean size; the sign is right in 8, 6 and 7 of 10.", "SrTiO₃'s permittivity between ±1 MV/cm at room temperature, from a fit that is probably extrapolated, and which of two directions in rutile a field lowers more, in r²SCAN+rVV10, PBEsol and the LDA: 1 value is off by 39%, 54% and 17%, or with signs 39%, 54% and 17% (mark 30%); the sign is right in 1, 1 and 1 of 1 (mark 100%). That misses.", "Undoped oxides' soft modes at room temperature, in r²SCAN+rVV10, PBEsol and the LDA: 11 values are off by a mean 17%, 27% and 15%, or with signs −14%, −27% and −9% (mark 15%). That misses.", "Undoped oxides' lattice constants at room temperature, in r²SCAN+rVV10, PBEsol and the LDA: 12 values are off by a mean 0.2%, 0.3% and 1.2%, or with signs −0.2%, −0.3% and −1.2% (mark 0.5%). That passes.", "Undoped oxides' optical permittivity, which for the first method is PBEsol's on its structure, in r²SCAN+rVV10, PBEsol and the LDA: 7 values are off by a mean 15%, 16% and 15%, or with signs 15%, 16% and 15% (mark 10%). That misses.", "Undoped oxides' gaps, mostly optical ones, in HSE06, the dielectric-dependent hybrid, r²SCAN+rVV10, PBEsol and the LDA: 18 values are off by a mean 8%, 6%, 29%, 42% and 40%, or with signs −2.6%, 3.0%, −29%, −42% and −40% (mark 10%); 11 changes are off by 38%, 20%, 38%, 48% and 43% of their mean size (mark 50%); the sign is right in 10, 11, 10, 9 and 10 of 11 (mark 80%). That passes.", "A ferroelectric cell's permittivity is that of one frozen domain. So a dopant or strain that makes it more polar can lower it here, and yet raise it at room temperature, by bringing the Curie point nearer. No such permittivity has a check against measurements.", "A finer k-mesh moved a soft mode's force constant by up to 0.1 eV/Å² in rutile, anatase and SrTiO₃, which is about 3% of a permittivity of 100, and 30% of one of 1,000. Equivalent axes can differ by as much. Four cases were repeated whole on finer meshes, which moved their gaps by under 1%.", "In the first 63 repeats in Quantum ESPRESSO, with other potentials, PBEsol's 1/ε differed by a median 3%. Soft crystals differed more: KTaO₃'s permittivity was about 330 here and 2,500 there, and BaO's 109 and 75.", "A doped cell is one arrangement, and not an average over them. So the arrangement, and the cell's shape, can decide the sign of a change, and of a trend with the share.", "The learned potential slightly favours polar forms. Of the first 135 cells that were searched again from another seed, two ended lower, by 1 and 4 meV per formula unit. "], "doubts": ["Some of these results are doubtful; see the notes after them."], "mean_static_permittivity": {"PBEsol": 159, "LDA": 48.3}, "optical_permittivity_along_a_b_c": {"PBEsol": [5.75, 6.23, 5.65], "LDA": [5.77, 6.26, 5.68]}, "along b (the most polarisable axis in PBEsol)": {"static_permittivity's_numerical_range": {"PBEsol": [264, 1500], "LDA": [78.7, 108]}, "permittivity_between_fields_of_±1_MV_per_cm": {"PBEsol": 122, "LDA": 77.9}, "polarisation_gained_in_each_field_uC_per_cm2": {"PBEsol": [11.45, 10.05], "LDA": [6.81, 6.81]}, "energy_stored_in_each_field_J_per_cm3": {"PBEsol": [3.96, 3.87], "LDA": [3.23, 3.23]}}, "soft_mode_along_a_b_c_per_cm": {"PBEsol": [128, 28, 255], "LDA": [269, 51, 356]}, "its_share_of_the_ions'_permittivity": {"PBEsol": [0.16, 0.66, 0.11], "LDA": [0.38, 0.21, 0.23]}, "the_cell's_lowest_and_highest_optical_vibration_per_cm": {"PBEsol": [28, 811]}, "gap_eV": {"PBEsol": 2.12, "LDA": 2.11, "HSE06": 3.65, "dielectric-dependent hybrid": 3.66}, "dielectric-dependent_hybrid's_share_of_exact_exchange": 0.17, "space_group": {"r²SCAN+rVV10": "Cm, with a polar distortion", "PBEsol": "P1, with a polar distortion", "LDA": "Cm, with a polar distortion"}, "a_b_c_A": {"PBEsol": [3.776, 3.816, 10.023], "LDA": [3.744, 3.78, 9.952]}, "angles_deg": {"PBEsol": [90.0, 89.5, 90.0], "LDA": [90.0, 89.3, 90.0]}, "volume_per_formula_unit_A3": {"PBEsol": 36.1, "LDA": 35.21}, "mean_polar_shift_of_Ti_along_a_b_c_A": {"PBEsol": [0.011, -0.003, 0.053], "LDA": [0.015, 0.0, 0.056]}, "polarisation_of_the_ions'_shifts_by_formal_charges_uC_per_cm2": {"PBEsol": 5.2, "LDA": 5.8}, "changes": {"from": "anatase TiO₂, stress-free", "1000 over the mean static permittivity": {"PBEsol": -13.0, "LDA": -1.7, "methods_agree_on_the_sign": "yes"}, "the permittivity between fields of ±1 MV/cm along the most polarisable axis": {"PBEsol": 59.4, "LDA": 24.8, "methods_agree_on_the_sign": "yes"}, "the gap, in eV": {"PBEsol": -0.02, "LDA": 0.0, "HSE06": -0.04, "dielectric-dependent hybrid": 0.16, "methods_agree_on_the_sign": "no"}}, "notes_on_the_results": {"doubts": ["In r²SCAN+rVV10 and PBEsol a vibration that carries a dipole is so soft that the static permittivity along b (the most polarisable axis in PBEsol) is uncertain by more than 20%.", "The functionals differ more than twofold on the static permittivity along b (the most polarisable axis in PBEsol).", "The functionals end in different space groups, which adds to their differences.", "In r²SCAN+rVV10, PBEsol and the LDA the cell is polar, so its permittivity may be a frozen ferroelectric's, and far from that at room temperature."]}, "run_times": ["a search with the learned potential PET-MAD (24 atoms): 139 s on 16 vCPUs (AMD EPYC).", "a search with the learned potential PET-MAD (24 atoms): 164 s on 32 vCPUs (AMD EPYC).", "PBEsol relaxation in VASP, 4 runs (24 atoms): 220 to 373 s each on 16 vCPUs (AMD EPYC, Intel Xeon).", "PBEsol forces on displaced atoms in VASP, 6 runs (24 atoms): 758 to 1,493 s each on 16 vCPUs (AMD EPYC, Intel Xeon).", "r²SCAN+rVV10 relaxation in VASP (24 atoms): 1,214 s on 16 vCPUs (AMD EPYC).", "PBEsol permittivity and Born charges by perturbation theory in VASP, 2 runs (24 atoms): 609 to 627 s each on 16 vCPUs (AMD EPYC).", "r²SCAN+rVV10 forces on displaced atoms in VASP, 2 runs (24 atoms): 1,411 to 1,500 s each on 16 vCPUs (AMD EPYC).", "r²SCAN+rVV10 relaxation under constant forces in VASP, 2 runs (24 atoms): 518 to 1,242 s each on 16 vCPUs (AMD EPYC, Intel Xeon).", "r²SCAN+rVV10 levels on a fine mesh in VASP (24 atoms): 687 s on 16 vCPUs (AMD EPYC).", "PBEsol relaxation under constant forces in VASP, 2 runs (24 atoms): 249 to 294 s each on 16 vCPUs (Intel Xeon).", "PBEsol levels on a fine mesh in VASP, 2 runs (24 atoms): 251 to 340 s each on 16 vCPUs (AMD EPYC).", "LDA relaxation in VASP (24 atoms): 426 s on 16 vCPUs (AMD EPYC).", "LDA forces on displaced atoms in VASP, 3 runs (24 atoms): 173 to 747 s each on 16 vCPUs (AMD EPYC).", "LDA permittivity and Born charges by perturbation theory in VASP (24 atoms): 398 s on 16 vCPUs (Intel Xeon).", "LDA relaxation under constant forces in VASP (24 atoms): 209 s on 16 vCPUs (AMD EPYC).", "LDA levels on a fine mesh in VASP (24 atoms): 208 s on 16 vCPUs (Intel Xeon).", "HSE06 single point in VASP (24 atoms): 646 s on 32 vCPUs (AMD EPYC).", "dielectric-dependent hybrid single point in VASP (24 atoms): 699 s on 32 vCPUs (AMD EPYC).", "r²SCAN+rVV10 permittivity and Born charges in finite fields in VASP (24 atoms): 1,839 s on 32 vCPUs (AMD EPYC)."]}